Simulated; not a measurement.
{"formula": "Y3O2N", "space_group": "Pnma", "property": "optical response and colour of a metal", "method": {"name": "r²SCAN", "program": "dft", "known_error": "In our tests on 21 metals, its reflectance near 633 nm missed the measured one by 4 percentage points in the median, but by 19 to 28 in copper, TiN and AuAl₂, and in an earlier test by 38 in VN."}, "notes": ["The spectrum is that of independent particles, without local fields or spin–orbit coupling. The free electrons' damping isn't calculated, but taken as 0.1 eV. The transitions between bands are smeared by 0.1 eV, and their lifetimes, which would smooth peaks and dips, are left out.", "A reflectance is a flat surface's at normal incidence, and the colour is that of its mirror reflection in daylight. They and ε are means over polarisations. The film is free-standing and has that mean ε, and the sunlight is AM1.5G. The sphere is far smaller than the wavelength, and a value for a range is a mean over photon energy.", "The lowest plasmon is taken as the first energy at which ε₁ rises through zero with an ε₂ under 2, or under 5 if that zero is sharp. The strongest peak of energy loss can lie far higher."], "values": {"unscreened_plasma_energy_of_free_electrons_eV": 5.86, "least_unscreened_plasma_energy_over_polarisations_eV": 5.48, "polarisation_of_plasmon_and_onset": "along b", "lowest_plasmon_eV": 3.06, "interband_onset_eV": null, "width_of_clear_window_above_plasmon_eV": 0.71, "reflectance_percent": {"450 nm": 64, "550 nm": 85, "633 nm": 90, "650 nm": 91}, "permittivity_at_633_nm": {"ε1": -7.7, "ε2": 1.3}, "interband_ε2": {"0.5 eV": 25, "0.75 eV": 7.1, "1 eV": 3.2, "1.25 eV": 2.0, "1.5 eV": 1.3, "2 eV": 0.79, "3 eV": 0.5, "5 eV": 2.2}, "plasmonic_quality_−ε1/ε2_at_633_nm": 6.1, "colour_CIELAB": {"L*": 94, "a*": -3, "b*": 17, "C*": 17}, "sunlight_absorbed_by_an_opaque_piece_percent": 16, "daylight_through_a_10_nm_film_percent": 81, "width_of_hyperbolic_range_eV": 0.0, "absorption_of_a_small_sphere_in_water_um2_per_um3": {"400 to 700 nm": 77, "700 to 1350 nm": 1.8}, "mean_interband_ε2_from_800_to_2500_nm": 5.5}, "structure": {"cell": {"a": 6.823, "b": 4.829, "c": 10.229}, "sites": [["Y", "4c", 0.1215, 0.25, 0.0806], ["Y", "4c", 0.1247, 0.25, 0.7508], ["Y", "4c", 0.1287, 0.25, 0.4193], ["O", "4c", 0.3752, 0.25, 0.2504], ["O", "4c", 0.3762, 0.25, 0.9168], ["N", "4c", 0.3725, 0.25, 0.5837]], "relaxed_in": "r²SCAN", "starting_structure": "a calculated one from the Alexandria database"}, "ground_state": {"method": "r²SCAN", "program": "dft", "energy_above_hull_meV_per_atom": 94, "magnetic_order": "none"}, "notes_on_the_results": {"notes": ["The free electrons' plasma energy is 5.86 eV (5.9 along a, 6.2 along b and 5.5 along c). The plasmon is given for light polarised along b, where the crystal conducts best. With the transitions between bands, the lowest plasmon lies at 3.06 eV, where that polarisation's ε₁ rises through zero and ε₂, with the free electrons' part, is 0.61. By axis, the lowest plasmons are: 3.10 eV along a, 3.06 eV along b and 3.14 eV along c.", "For light polarised along b, the ε₂ of the transitions between bands is already over 1 at 0.3 eV, the lowest energy that is looked at, so no onset is given. But it falls under 1 higher up. Counting only energies below 5 eV, it stays there longest from 1.30 eV, and that stretch ends at 3.77 eV. It stays under 1 from the plasmon up to 3.77 eV, which is a clear window of 0.71 eV.", "At 633 nm, depending on the polarisation, it reflects 90% along a, 93% along b and 88% along c, a contrast of 4 points by the unrounded values.", "Between 0.5 and 5 eV, a small sphere of it in water absorbs with its most prominent peak at 2.40 eV, where its cross-section for each volume is 283 μm² per μm³ and ε is −3.4 + 0.72i for the polarisation that absorbs most. The sphere's plasmon needs ε₁ near −3.5 and a small ε₂.", "From 3.06 eV to 3.13 eV, ε₁ is negative for one polarisation and positive for another. But to count as hyperbolic it has to be larger in size than ε₂ in both, and no such range is 0.05 eV wide. Within that stretch it comes nearest at 3.10 eV, where ε is −0.02 + 0.56i along a, 0.15 + 0.61i along b and −0.15 + 0.61i along c."]}, "run_times": {"this_property": ["r²SCAN single point with independent-particle optics (24 atoms, 180 k-points, 90-point k-mesh for the optics, 268 bands, k·p interpolation between the k-points): 2.7 min on 16 vCPUs (Intel Xeon)."]}}